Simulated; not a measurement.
{"formula": "Ta8Pt", "space_group": "Fmmm", "property": "optical response and colour of a metal", "method": {"name": "r²SCAN", "program": "dft", "known_error": "In our tests on 21 metals, its reflectance near 633 nm missed the measured one by 4 percentage points in the median, but by 19 to 28 in copper, TiN and AuAl₂, and in an earlier test by 38 in VN."}, "notes": ["The spectrum is that of independent particles, without local fields or spin–orbit coupling. The free electrons' damping isn't calculated, but taken as 0.1 eV. The transitions between bands are smeared by 0.1 eV, and their lifetimes, which would smooth peaks and dips, are left out.", "A reflectance is a flat surface's at normal incidence, and the colour is that of its mirror reflection in daylight. They and ε are means over polarisations. The film is free-standing and has that mean ε, and the sunlight is AM1.5G. The sphere is far smaller than the wavelength, and a value for a range is a mean over photon energy.", "The lowest plasmon is taken as the first energy at which ε₁ rises through zero with an ε₂ under 2, or under 5 if that zero is sharp. The strongest peak of energy loss can lie far higher. Over 8 eV ε₁ often grazes zero, so the plasmon can be many eV wide, and another zero could have counted. Its energy hasn't been tested against measurement."], "caution": "The crystal's structure or ground state is in some doubt; see the notes after the results.", "structure": {"cell": {"a": 4.667, "b": 9.901, "c": 13.693}, "sites": [["Ta", "8h", 0, 0.3344, 0], ["Ta", "8i", 0, 0, 0.3339], ["Ta", "16m", 0, 0.1662, 0.1667], ["Pt", "4a", 0, 0, 0]], "relaxed_in": "r²SCAN", "starting_structure": "a calculated one from the Alexandria database"}, "values": {"unscreened_plasma_energy_of_free_electrons_eV": 4.41, "least_unscreened_plasma_energy_over_polarisations_eV": 4.2, "polarisation_of_plasmon_and_onset": "none, as they are those of the mean ε", "lowest_plasmon_eV": 22.07, "interband_onset_eV": null, "reflectance_percent": {"450 nm": 54, "550 nm": 63, "633 nm": 63, "650 nm": 64}, "permittivity_at_633_nm": {"ε1": -7.1, "ε2": 25}, "interband_ε2": {"0.5 eV": 124, "0.75 eV": 75, "1 eV": 52, "1.25 eV": 43, "1.5 eV": 35, "2 eV": 25, "3 eV": 15, "5 eV": 13}, "plasmonic_quality_−ε1/ε2_at_633_nm": 0.28, "colour_CIELAB": {"L*": 83, "a*": -2, "b*": 7, "C*": 7}, "sunlight_absorbed_by_an_opaque_piece_percent": 34, "daylight_through_a_10_nm_film_percent": 18, "width_of_hyperbolic_range_eV": 0.0, "absorption_of_a_small_sphere_in_water_um2_per_um3": {"400 to 700 nm": 14, "700 to 1350 nm": 3.6}, "mean_interband_ε2_from_800_to_2500_nm": 60}, "ground_state": {"method": "r²SCAN", "program": "dft", "energy_above_hull_meV_per_atom": 60, "magnetic_order": "none"}, "notes_on_the_results": {"notes": ["The free electrons' plasma energy is 4.41 eV (4.4 along a, 4.6 along b and 4.2 along c). The mean ε₁ first rises through zero at 4.02 eV, but with an ε₂ of 12 that is too damped to count as a plasmon. The lowest zero that is sharp, or has little loss, is the plasmon at 22.07 eV.", "Up to 8 eV, the mean ε₂ of the transitions between bands has a local peak of 15 at 5.6 eV. It is already over 1 at 0.3 eV, the lowest energy that is looked at, so no onset is given. A clear window, in which it stays under 1 just above the plasmon, is looked for only where the plasmon lies under 5 eV.", "At 633 nm, depending on the polarisation, it reflects 58% along a, 65% along b and 66% along c, a contrast of 8 points.", "The absorption of a small sphere of it in water has no strong, clear peak between 0.5 and 5 eV, but rises to 35 μm² per μm³ by 5 eV. The sphere's plasmon needs ε₁ near −3.5 and a small ε₂.", "From 3.37 eV to 4.09 eV, ε₁ is negative for one polarisation and positive for another, and that is the widest of several such stretches. But to count as hyperbolic it has to be larger in size than ε₂ in both, and no such range is 0.05 eV wide. Within that stretch it comes nearest at 3.60 eV, where ε is 1.8 + 13i along a, −1.8 + 13i along b and −1.7 + 13i along c.", "The remaining notes are on the crystal's structure and ground state.", "Another structure of this formula, one from Alexandria in space group I4/mmm, lies 46 meV per atom below the crystal."]}, "run_times": {"this_property": ["r²SCAN single point with independent-particle optics (9 atoms, 375 k-points, 154 bands, k·p interpolation between the k-points): 4.6 min on 4 vCPUs (Intel Xeon)."]}}